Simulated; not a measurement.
{"formula": "Ni3Pt", "space_group": "Pm-3m", "property": "dilute substitutional solute", "of": {"solute": "W"}, "method": {"name": "r²SCAN supercell, relaxed in a fixed cell and corrected for its strain", "program": "dft", "known_error": "In pure non-magnetic metals, plain r²SCAN missed 22 measured heats of solution by 0.13 eV on average and up to 0.5, 32 changes of volume by 0.6 Å³ and up to 3.8, with transition metals' the worst, and 18 bindings with a vacancy by 0.07 eV and up to 0.2, and all three heats at saturation were 0.3 to 0.7 eV too high; no compound was checked; no magnet was checked in this functional."}, "notes": ["One atom of W took the place of one of Ni or Pt in a ferromagnetic supercell of 64 atoms that repeats every 10.2 Å, and the atoms were relaxed in the fixed cell. Each of two unlike sites was calculated.", "No site between the atoms was calculated. Each relaxation kept its starting symmetry, so a lower form with less would have been missed. Zero-point motion and the entropy of vibrations are left out.", "The values leave out spin–orbit coupling.", "The remaining notes are on the crystal's structure and ground state.", "r²SCAN can give a metal moments that are too large, or that the real one lacks, and can choose the wrong order."], "values": {"replaces": "Ni", "heat_of_solution_from_its_element_eV": -0.22, "chemical_potential_of_the_replaced_atom_for_that_heat_from_its_element_eV": -0.05, "heat_of_solution_at_saturation_eV": 0.25, "change_of_volume_Å3_per_solute_atom": 4.9, "solute_moment_μB": -0.1}, "structure": {"cell": {"a": 3.623}, "sites": [["Ni", "3c", 0, 0.5, 0.5], ["Pt", "1a", 0, 0, 0]], "relaxed_in": "r²SCAN", "starting_structure": "a calculated one from the Materials Project"}, "ground_state": {"method": "r²SCAN", "program": "dft", "energy_above_hull_meV_per_atom": 0, "magnetic_order": "ferromagnetic"}, "notes_on_the_results": {"notes": ["Its heat of solution on Ni is −0.22 eV, counted from bcc W (space group Im-3m), so dissolving it gives off heat. That is for the growth of the host that favours the solute most, with a chemical potential, counted from the element at 0 K, of −0.05 eV for Ni, in equilibrium with solid NiPt from the Materials Project. It would be 0.54 eV on Pt, in the growth that favours each. So those differences aren't site preferences. In a growth in which the host is poorest in Ni, the W prefers the site of Ni to that of Pt by 0.91 eV. In a growth in which the host is poorest in Pt, the W prefers the site of Ni to that of Pt by 0.72 eV. At saturation the heat on Ni is 0.25 eV, with chemical potentials, counted from the elements at 0 K, of −0.45 eV for W and −0.02 eV for Ni, in equilibrium with solid WNi₂Pt (structure by analogy). That heat depends on how stable solid WNi₂Pt really is, for which only a predicted structure was used. The higher that is, the less dissolves.", "Relaxing moves the nearest atoms: 8 Ni by 0.01 Å outwards on average; 4 Pt by 0.02 Å outwards on average. By the cell's stress and the host's bulk modulus, each atom of W would swell the crystal by 4.9 Å³, or 41% of a mean atom's volume. For the fixed cell's strain, 0.01 eV has been taken off its energy there. The W has a moment of 0.13 μB, against the host's. It changes the crystal's net moment by −3.38 μB."]}, "run_times": {"this_property": ["Choice of a supercell: 4 s on 16 vCPUs (AMD EPYC).", "r²SCAN single point, 3 runs (4 atoms, 3,456 k-points, spin-polarised): 12 to 16 s each on 4 vCPUs (AMD EPYC), summing to 44 s.", "r²SCAN single point, 6 runs (64 atoms, spin-polarised): from 42 s (3×3×3 k-mesh) to 6.5 min (6×6×6 k-mesh) on 16 vCPUs (AMD EPYC), summing to 14 min.", "r²SCAN relaxation in a fixed cell, 4 runs (64 atoms, 3×3×3 k-mesh, spin-polarised): from 66 s (5 steps) to 91 s (4 steps) on 16 vCPUs (AMD EPYC), summing to 5.3 min.", "Together these used 5.3 vCPU-hours.", "Its runs, timed or not, include those on the perfect crystal, but not any shared ones behind its elements' energies and its competing phases."]}}